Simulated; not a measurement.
{"material": "amorphous Si₅₀Mg₄₀Li₁₀ oxide", "family": "silicate glasses and oxynitrides", "design": {"base": "Si", "second": "Li", "second_percent": 10, "third": "Mg", "third_percent": 40, "fourth": null, "fourth_percent": 0, "nitrogen": 0}, "nominal_atomic_percent": {"Li": 4.08, "Mg": 16.33, "O": 59.18, "Si": 20.41}, "method": "One cell of this glass, which learned potentials quenched from the melt and DFT then relaxed. One cell's values scatter about the glass's. Springs kept the hot anions from pairing. So fast a quench leaves more disorder than a real glass has, and the composition may really crystallise or unmix. VASP then calculated the cells in r²SCAN+rVV10 at one k-point, without spin. A cell counts as relaxed if no force is over 0.15 eV/Å. A learned potential proposes how the ions follow a strain or a field, and directions in which it slides are pinned. That can leave one cell's modulus a fifth too high. The moduli are Voigt's averages, an upper bound. Neighbours are counted within 1.32 times the cation's usual distance to its three nearest anions, and their means are over the cations. The mean bond length averages each kind of bond's median. The formation energy is from the elements' crystals and molecules, whose runs had their own cutoff and k-meshes, with no correction. The electrons' responses are plain r²SCAN's. The spectrum is of independent electrons on a finer mesh, with the empty bands raised by HSE06's shift. Tauc's line is fitted where α is 30,000 to 200,000 per cm, and no gap is given where it ends well below the cells' lowest transitions. The index is at 633 nm, from ε∞ in a finite field, with that spectrum's dispersion.", "check_against_measurements": {"summary": "Against measurements on dense films and bulk glasses of oxides and oxynitrides, this method's mean error, and its root-mean-square error in a change, were: density 1% low and 5% (45 cases); Young's modulus 18% low and 21% (29 cases); index 1% high and 3% (34 cases); dielectric constant κ 3% low and 37% (76 cases); Tauc gap 13% low and 23% (31 cases, and 1 with no value). Over amorphous materials of all sorts, they were 1% high and 2% for 50 bond lengths, and 1% high and 13% for 53 coordination numbers. No formation energy or thermal conductivity was compared.", "properties": {"density": {"bar": "met", "least_change_taken_as_resolved": "12%"}, "Young's modulus": {"bar": "missed, with an error in a change of 21% (23% among films), against a bar of 11% and 64% for predicting no change", "least_change_taken_as_resolved": "26%"}, "refractive index": {"bar": "missed, with an error in a change of 4.1% among films, against a bar of 3.5% and 19% for predicting no change", "least_change_taken_as_resolved": "7%"}, "dielectric constant κ": {"bar": "missed, with an error in a change of 37% (45% among films), against a bar of 15% and 90% for predicting no change", "least_change_taken_as_resolved": "45%"}, "Tauc gap": {"bar": "missed, with an error in a change of 23%, against a bar of 9% and 39% for predicting no change", "least_change_taken_as_resolved": "26%"}, "mean bond length": {"bar": "missed, with an error in a change of 2.7% among films, against a bar of 2% and 22% for predicting no change", "least_change_taken_as_resolved": "4%"}, "mean coordination number": {"bar": "missed, with an error in a change of 13% (15% among films), against a bar of 10% and 69% for predicting no change", "least_change_taken_as_resolved": "17%"}}}, "atoms_in_the_cell": {"Li": 4, "Mg": 16, "O": 58, "Si": 20}, "density_g_per_cm3": 2.657, "youngs_modulus_gpa": 86.121, "mean_coordination": 4.325, "mean_bond_length_angstrom": 1.839, "formation_energy_ev_per_atom": -2.951, "bulk_modulus_gpa": 63.271, "shear_modulus_gpa": 33.822, "failures": [], "structure_from_the_learned_potential": {"cubic_cell_side_angstrom": 10.638, "positions_angstrom": {"Li": [[0.586, 6.331, 2.529], [5.111, 0.331, 9.159], [2.87, 10.02, 0.946], [8.322, 6.807, 1.691]], "Mg": [[2.532, 5.64, 7.761], [3.259, 5.361, 2.197], [3.705, 10.441, 5.924], [8.243, 0.168, 1.794], [1.294, 3.778, 4.78], [6.093, 6.308, 3.777], [8.768, 5.937, 5.362], [5.015, 3.003, 4.433], [5.046, 7.845, 6.317], [5.73, 8.813, 1.867], [8.678, 4.349, 7.858], [10.322, 1.458, 10.474], [10.161, 8.543, 3.804], [0.573, 0.421, 4.127], [3.201, 2.752, 10.06], [4.732, 2.356, 7.375]], "O": [[4.243, 1.079, 0.149], [10.416, 6.716, 4.652], [9.641, 8.799, 7.745], [10.53, 2.205, 4.831], [3.044, 3.694, 1.191], [1.266, 7.772, 6.659], [0.041, 9.656, 5.38], [4.276, 6.604, 3.238], [6.264, 1.054, 7.818], [8.529, 9.863, 3.689], [10.047, 3.531, 8.916], [6.193, 6.288, 5.686], [9.676, 10.225, 0.577], [2.12, 6.468, 1.165], [4.073, 8.732, 4.913], [0.892, 8.485, 0.071], [6.547, 8.231, 3.615], [6.29, 0.034, 1.59], [6.14, 2.602, 1.124], [2.061, 4.153, 9.0], [8.629, 1.862, 0.732], [4.975, 8.282, 9.839], [6.002, 4.287, 3.373], [9.876, 7.757, 1.958], [0.521, 3.418, 0.521], [4.362, 6.204, 7.38], [1.159, 10.24, 7.691], [8.989, 6.223, 7.365], [8.93, 4.008, 5.926], [2.002, 7.484, 4.003], [6.996, 7.787, 0.663], [2.584, 7.217, 9.188], [7.195, 7.82, 8.474], [8.005, 1.521, 5.793], [1.21, 4.498, 2.91], [8.049, 5.75, 3.538], [7.968, 4.371, 1.448], [8.188, 7.998, 5.749], [7.402, 3.614, 9.702], [4.409, 1.499, 2.78], [0.395, 5.896, 9.903], [8.285, 2.942, 3.624], [4.056, 8.998, 7.491], [2.911, 9.792, 9.604], [6.646, 9.89, 5.772], [1.649, 1.854, 2.412], [1.755, 5.382, 5.883], [2.513, 0.492, 4.476], [3.326, 1.059, 7.773], [5.934, 5.834, 9.952], [3.765, 8.956, 2.252], [5.231, 1.35, 5.542], [4.775, 3.479, 9.076], [4.822, 3.899, 6.144], [1.522, 1.338, 9.746], [0.623, 9.777, 2.571], [6.635, 4.753, 7.717], [3.055, 3.057, 4.258]], "Si": [[1.566, 3.402, 1.781], [3.632, 8.493, 8.942], [10.566, 9.069, 1.269], [3.524, 8.04, 3.563], [1.239, 6.81, 5.314], [6.607, 0.82, 6.273], [0.34, 9.138, 6.853], [0.593, 4.26, 9.675], [6.372, 7.417, 9.883], [8.474, 7.722, 7.417], [2.195, 0.346, 8.689], [5.251, 1.261, 1.371], [5.453, 5.254, 6.662], [7.598, 3.047, 0.577], [2.934, 1.658, 3.472], [7.584, 4.29, 3.036], [7.483, 9.058, 4.628], [1.488, 6.996, 10.464], [8.983, 2.636, 5.091], [6.057, 4.403, 9.214]]}}, "structure_relaxed_by_dft": {"cubic_cell_side_angstrom": 10.6, "positions_angstrom": {"Li": [[0.576, 6.292, 2.532], [5.069, 0.309, 9.105], [2.821, 10.011, 0.953], [8.3, 6.756, 1.685]], "Mg": [[2.562, 5.586, 7.738], [3.263, 5.336, 2.179], [3.693, 10.402, 5.916], [8.216, 0.155, 1.779], [1.28, 3.763, 4.782], [6.073, 6.298, 3.751], [8.724, 5.919, 5.353], [4.992, 2.999, 4.41], [5.084, 7.858, 6.304], [5.701, 8.787, 1.858], [8.655, 4.322, 7.833], [10.261, 1.458, 10.399], [10.14, 8.5, 3.776], [0.562, 0.419, 4.092], [3.192, 2.738, 10.027], [4.721, 2.36, 7.348]], "O": [[4.21, 1.069, 0.15], [10.377, 6.681, 4.643], [9.602, 8.792, 7.727], [10.498, 2.192, 4.806], [3.03, 3.67, 1.193], [1.261, 7.761, 6.644], [0.025, 9.624, 5.345], [4.264, 6.598, 3.204], [6.257, 1.061, 7.81], [8.506, 9.843, 3.663], [10.009, 3.464, 8.88], [6.194, 6.274, 5.655], [9.628, 10.177, 0.544], [2.109, 6.433, 1.154], [4.063, 8.7, 4.908], [0.876, 8.442, 0.038], [6.522, 8.213, 3.598], [6.27, 0.036, 1.584], [6.111, 2.605, 1.112], [2.057, 4.124, 8.976], [8.604, 1.852, 0.743], [4.947, 8.243, 9.828], [5.968, 4.285, 3.344], [9.851, 7.713, 1.945], [0.507, 3.403, 0.525], [4.37, 6.214, 7.367], [1.152, 10.239, 7.644], [8.961, 6.201, 7.352], [8.897, 3.995, 5.902], [1.99, 7.461, 3.994], [6.987, 7.77, 0.674], [2.573, 7.17, 9.142], [7.153, 7.804, 8.439], [7.995, 1.494, 5.775], [1.188, 4.473, 2.915], [8.027, 5.738, 3.524], [7.949, 4.365, 1.432], [8.167, 7.974, 5.726], [7.39, 3.593, 9.653], [4.401, 1.501, 2.78], [0.368, 5.857, 9.857], [8.242, 2.924, 3.607], [4.068, 8.989, 7.477], [2.883, 9.748, 9.57], [6.616, 9.844, 5.766], [1.637, 1.829, 2.407], [1.764, 5.361, 5.882], [2.5, 0.468, 4.473], [3.326, 1.069, 7.764], [5.926, 5.811, 9.933], [3.743, 8.954, 2.247], [5.22, 1.35, 5.529], [4.754, 3.473, 9.042], [4.796, 3.902, 6.116], [1.512, 1.338, 9.731], [0.627, 9.745, 2.537], [6.62, 4.735, 7.683], [3.033, 3.034, 4.261]], "Si": [[1.55, 3.38, 1.785], [3.615, 8.453, 8.912], [10.524, 9.029, 1.24], [3.506, 8.028, 3.552], [1.238, 6.786, 5.309], [6.593, 0.814, 6.265], [0.332, 9.125, 6.824], [0.582, 4.222, 9.64], [6.354, 7.398, 9.857], [8.447, 7.703, 7.397], [2.183, 0.352, 8.666], [5.228, 1.259, 1.364], [5.443, 5.252, 6.634], [7.576, 3.036, 0.57], [2.92, 1.635, 3.471], [7.555, 4.28, 3.019], [7.464, 9.035, 4.608], [1.471, 6.953, 10.413], [8.953, 2.619, 5.069], [6.042, 4.388, 9.181]]}}, "run_times": ["melt and quench on the learned potential PET-MAD-S 1.6 (with VASP's single points, to correct its pressure), 6 runs (98 atoms): 2,647 to 4,936 s each on 4 vCPUs (Intel Xeon).", "r²SCAN+rVV10 relaxation in VASP, 6 runs (98 atoms): 313 to 808 s each on 16 vCPUs (AMD EPYC).", "r²SCAN response to a field in VASP, 4 runs (98 atoms): 1,033 to 1,738 s each on 16 vCPUs (AMD EPYC).", "r²SCAN+rVV10 force constants in VASP, 4 runs (98 atoms): 424 to 807 s each on 16 vCPUs (AMD EPYC).", "r²SCAN+rVV10 elastic constants in VASP, 5 runs (98 atoms): 650 to 1,011 s each on 16 vCPUs (AMD EPYC).", "HSE06 levels in VASP, 4 runs (98 atoms): 122 to 151 s each on 16 vCPUs (AMD EPYC).", "r²SCAN optical spectrum in VASP, 4 runs (98 atoms): 543 to 679 s each on 16 vCPUs (AMD EPYC, Intel Xeon).", "r²SCAN+rVV10 elastic constants in VASP, with no result: 986 s on 16 vCPUs (AMD EPYC).", "r²SCAN response to a field in VASP (again, by damped steps, as the Born charges had missed their sum rule) (98 atoms): 1,427 s on 16 vCPUs (Intel Xeon)."]}